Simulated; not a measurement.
{"formula": "Y12Co6Ag", "space_group": "Im-3", "property": "Bader charges", "method": {"name": "r²SCAN, with Bader's analysis of the density", "program": "our DFT code", "known_error": "In our tests on over 100 crystals, our DFT code's and VASP's mean charges of an element differed by 0.01 e in the median, and by about 0.3 e at most, in perchlorates, where our DFT code's match a calculation with all the electrons."}, "notes": ["A Bader charge is not an oxidation state: in a salt it's usually smaller, and in an alloy it also counts how the atoms share the space.", "Our own script averages the atoms' charges, and gives any maximum of the density on a bond between two like atoms of a non-metal or metalloid to those atoms.", "Electrons between the atoms, as in an electride, count as an atom's unless the density has a maximum there.", "The remaining notes are on the crystal's structure and ground state.", "r²SCAN puts the magnetic metals Cr, Fe and Co too low in energy beside many of their compounds, so one that has been made can seem unstable, most of all where that element is among its competing phases.", "r²SCAN can give a metal moments that are too large, or that the real one lacks, and can choose the wrong order."], "values": {"mean_charges_e": {"Y": 1.22, "Co": -1.84, "Ag": -2.13}, "mean_basin_volumes_Å3": {"Y": 20.3, "Co": 25.9, "Ag": 42.5}, "electrons_outside_the_atoms_per_formula_unit": 1.44}, "structure": {"cell": {"a": 9.703}, "sites": [["Y", "24g", 0, 0.1924, 0.3023], ["Co", "12e", 0.1113, 0, 0.5], ["Ag", "2a", 0, 0, 0]], "relaxed_in": "r²SCAN", "starting_structure": "a calculated one from the Alexandria database"}, "ground_state": {"method": "r²SCAN", "program": "our DFT code", "energy_above_hull_meV_per_atom": 32, "magnetic_order": "ferrimagnetic"}, "notes_on_the_results": {"notes": ["The density has maxima away from the nuclei, whose 1.44 electrons per formula unit belong to no atom.", "The basins leave out 3% of the cell, where the density is under 0.001 electrons per bohr³ or belongs to no atom."]}, "run_times": {"this_property": ["Our DFT code, r²SCAN single point with Bader charges (19 atoms, 6×6×6 k-mesh, spin-polarised): 69 s on 16 vCPUs (AMD EPYC)."]}}